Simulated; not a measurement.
{"formula": "LiNbO3", "space_group": "R3c", "property": "the elastic constants, and the bulk, shear and Young's moduli", "method": {"name": "small strains, starting from the crystal as relaxed in RPBE", "program": "our DFT code", "run_in": "RPBE", "as_run": ["Our DFT code strained the relaxed crystal, in RPBE."], "in_general": "The cell is strained slightly along each independent direction, its atoms are relaxed, and the elastic constants are read from the stresses, in the ground state's own method and magnetic order. The moduli are Hill's means for a dense polycrystal at 0 K. They say how a perfect crystal gives at first, and nothing of when it yields or breaks. Our DFT code, VASP or ABINIT gives the forces and stresses, and our own scripts fit the constants to them. Outside our DFT code they also relax the atoms, and they correct VASP's stress for its cutoff."}, "notes": ["Our DFT code strained the relaxed crystal, in RPBE."], "structure": {"cell": {"a": 5.252, "c": 14.186}, "sites": [["Li", "6a", 0, 0, 0], ["Nb", "6a", 0, 0, 0.2192], ["O", "18b", 0.0503, 0.3401, 0.2804]], "relaxed_in": "RPBE", "starting_structure": "a measured one from the Crystallography Open Database"}, "values": {"bulk_modulus_in_GPa": 88, "shear_modulus_in_GPa": 42, "Young's_modulus_in_GPa": 109}, "notes_on_the_results": {"notes": ["Elastic constants in GPa (atoms relaxed under strains of about 1%, x along a and y in the plane of a and b): C₁₁ = 161, C₁₂ = 51.4, C₁₃ = 45.4, C₃₃ = 190, C₄₄ = 31.1, C₁₄ = 18.0.", "A polycrystal, by Hill's mean: bulk modulus 88.2 GPa, shear modulus 41.9 GPa, Young's modulus 109 GPa, Poisson's ratio 0.30."]}, "run_times": {"this_calculation": ["Our DFT code, RPBE relaxation in a fixed cell for the elastic constants, 5 runs (10 atoms, 196 k-points): from 5 s (2 steps) to 42 s (9 steps) on 4 vCPUs (AMD EPYC), summing to 2.5 min."]}}